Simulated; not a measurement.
{"formula": "Ta5Nb6W", "space_group": "Immm", "property": "electric field gradients and quadrupole couplings", "method": {"name": "r²SCAN", "program": "dft", "known_error": "In our tests on 74 crystals, 83 quadrupole couplings of various elements lay typically 10% from the measured ones, and within 25% four times in five, though small ones can be far off."}, "notes": ["The gradients are for atoms at rest. Vzz is the tensor's principal value of largest size. A coupling is the size of eQVzz/h, for the isotope's tabulated quadrupole moment Q (Stone, IAEA, INDC(NDS)-0833, 2021). A site's number counts its element's sites in the structure's order.", "Spin–orbit coupling is left out, which can move the gradients at and beside Ta and W. In our tests it moved some heavy elements' by next to nothing, and Bi's in Bi₂Se₃ by over half.", "We haven't compared a gradient at W with measurement, so the known error doesn't cover it."], "caution": "Some of these results are doubtful; see the notes after them.", "values": {"sites": {"Ta1": {"Vzz_1e21_V_per_m2": null}, "Ta2": {"Vzz_1e21_V_per_m2": null}, "Ta3": {"Vzz_1e21_V_per_m2": null}, "Nb1": {"Vzz_1e21_V_per_m2": -2.13, "asymmetry": 0.05, "Vzz_axis": "along a", "isotope": "93Nb", "quadrupole_coupling_size_MHz": 16.5, "highest_NQR_line_MHz": 2.75}, "Nb2": {"Vzz_1e21_V_per_m2": -1.37, "asymmetry": 0.48, "Vzz_axis": "along its bonds to Ta and W", "isotope": "93Nb", "quadrupole_coupling_size_MHz": 10.6, "highest_NQR_line_MHz": 1.73}, "W": {"Vzz_1e21_V_per_m2": -3.19, "asymmetry": 0.72}}}, "structure": {"cell": {"a": 4.654, "b": 6.579, "c": 13.973}, "sites": [["Ta", "2a", 0, 0, 0], ["Ta", "4i", 0, 0, 0.3309], ["Ta", "4j", 0.5, 0, 0.166], ["Nb", "4h", 0, 0.2439, 0.5], ["Nb", "8l", 0, 0.253, 0.1638], ["W", "2d", 0.5, 0, 0.5]], "relaxed_in": "r²SCAN", "starting_structure": "a calculated one from the Alexandria database"}, "ground_state": {"method": "r²SCAN", "program": "dft", "energy_above_hull_meV_per_atom": 24, "magnetic_order": "none"}, "notes_on_the_results": {"notes": ["In 10²¹ V/m², Vzz comes out as +0.79 (asymmetry 0.11) at Ta1, +0.37 (asymmetry 0.84) at Ta2 and +1.17 (asymmetry 0.56) at Ta3. That isn't given as a value, since it changes much with the k-points.", "At Nb2, a coarser mesh of k-points changes the gradient by 22%.", "By Löwdin's projections, Nb1's d orbitals hold 4.38 electrons, and dxy + dx²−y² − (dxz + dyz)/2 − dz² is +0.02, with z along the axis of Vzz; Nb2's d orbitals hold 4.42 electrons, and dxy + dx²−y² − (dxz + dyz)/2 − dz² is +0.02, with z along the axis of Vzz. These counts move charge from anions to cations, so they compare only between sites with like neighbours, and to about 0.03 electron. A positive imbalance makes Vzz more positive, but uneven p orbitals, which aren't counted, often outweigh it.", "At W, a coarser mesh of k-points may change the gradient by up to a quarter, or by 0.04 × 10²¹ V/m² where it is small.", "Where the asymmetry is near 1, Vzz's sign and axis say little."]}, "run_times": {"this_property": ["r²SCAN single point with electric field gradients, 2 runs (12 atoms): 11 s (432 k-points) and 24 s (960 k-points) on 16 vCPUs (Intel Xeon).", "r²SCAN single point (12 atoms, 432 k-points): 31 s on 16 vCPUs (Intel Xeon).", "Together these used 18 vCPU-minutes."]}}